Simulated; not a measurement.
{"formula": "Rh4SnGe3", "space_group": "Pm", "property": "optical response and colour of a metal", "method": {"name": "r²SCAN", "program": "dft", "known_error": "In our tests on 21 metals, its reflectance near 633 nm missed the measured one by 4 percentage points in the median, but by 19 to 28 in copper, TiN and AuAl₂, and in an earlier test by 38 in VN."}, "notes": ["The spectrum is that of independent particles, without local fields or spin–orbit coupling. The free electrons' damping isn't calculated, but taken as 0.1 eV. The transitions between bands are smeared by 0.1 eV, and their lifetimes, which would smooth peaks and dips, are left out.", "A reflectance is a flat surface's at normal incidence, and the colour is that of its mirror reflection in daylight. They and ε are means over polarisations. The film is free-standing and has that mean ε, and the sunlight is AM1.5G. The sphere is far smaller than the wavelength, and a value for a range is a mean over photon energy.", "The lowest plasmon is taken as the first energy at which ε₁ rises through zero with an ε₂ under 2, or under 5 if that zero is sharp. The strongest peak of energy loss can lie far higher. Over 8 eV ε₁ often grazes zero, so the plasmon can be many eV wide, and another zero could have counted. Its energy hasn't been tested against measurement."], "structure": {"cell": {"a": 5.709, "b": 3.486, "c": 6.467, "beta": 90.37}, "sites": [["Rh", "1a", 0, 0, 0], ["Rh", "1a", 0.4901, 0, 0.0752], ["Rh", "1b", 0.0102, 0.5, 0.6121], ["Rh", "1b", 0.4918, 0.5, 0.5133], ["Sn", "1a", 0.8049, 0, 0.3705], ["Ge", "1a", 0.3029, 0, 0.7249], ["Ge", "1b", 0.2027, 0.5, 0.2228], ["Ge", "1b", 0.6991, 0.5, 0.8727]], "relaxed_in": "r²SCAN", "starting_structure": "a calculated one from the Open Quantum Materials Database"}, "values": {"unscreened_plasma_energy_of_free_electrons_eV": 4.46, "least_unscreened_plasma_energy_over_polarisations_eV": 2.53, "polarisation_of_plasmon_and_onset": "in the direction in which the crystal conducts best", "lowest_plasmon_eV": 19.03, "interband_onset_eV": null, "reflectance_percent": {"450 nm": 47, "550 nm": 52, "633 nm": 51, "650 nm": 51}, "permittivity_at_633_nm": {"ε1": 6.1, "ε2": 20}, "interband_ε2": {"0.5 eV": 21, "0.75 eV": 12, "1 eV": 11, "1.25 eV": 14, "1.5 eV": 18, "2 eV": 19, "3 eV": 13, "5 eV": 12}, "colour_CIELAB": {"L*": 77, "a*": -2, "b*": 4, "C*": 5}, "sunlight_absorbed_by_an_opaque_piece_percent": 48, "daylight_through_a_10_nm_film_percent": 25, "width_of_hyperbolic_range_eV": 0.11, "absorption_of_a_small_sphere_in_water_um2_per_um3": {"400 to 700 nm": 14, "700 to 1350 nm": 4.9}, "mean_interband_ε2_from_800_to_2500_nm": 14}, "ground_state": {"method": "r²SCAN", "program": "dft", "energy_above_hull_meV_per_atom": 46, "magnetic_order": "none"}, "notes_on_the_results": {"notes": ["The free electrons' plasma energy is 4.46 eV (6.0 along b, 4.2 along c and 2.5 along a). The plasmon is given for light polarised in the direction in which the crystal conducts best. That polarisation's ε₁ first rises through zero at 1.85 eV, but with an ε₂ of 17 that is too damped to count as a plasmon. The lowest zero that is sharp, or has little loss, is the plasmon at 19.03 eV.", "Up to 8 eV, the mean ε₂ of the transitions between bands has a local peak of 20 at 1.8 eV. For light polarised in the direction in which the crystal conducts best, the ε₂ of the transitions between bands is already over 1 at 0.3 eV, the lowest energy that is looked at, so no onset is given. A clear window, in which it stays under 1 just above the plasmon, is looked for only where the plasmon lies under 5 eV.", "At 633 nm, by axis, ε is 0.52 + 18i along b, 2.1 + 28i along c and 16 + 14i along a. Depending on the polarisation, the reflectance runs from 44 to 58%, a contrast of 14 points.", "The absorption of a small sphere of it in water has no strong, clear peak between 0.5 and 5 eV, but rises to 39 μm² per μm³ by 5 eV. The sphere's plasmon needs ε₁ near −3.5 and a small ε₂.", "From 0.92 eV to 1.03 eV the crystal is hyperbolic: ε₁ is negative for one polarisation and positive for another, and in both larger in size than ε₂. The loss matters least at 0.96 eV, where ε is −21 + 17i along b and 8.6 + 6.5i along a. Its lower end is set by the positive ε₁, and just beyond it ε is 6.8 + 6.8i along a. Its upper end is set by the negative ε₁, and just beyond it ε is −15 + 16i along b."]}, "run_times": {"this_property": ["r²SCAN single point with independent-particle optics (8 atoms, 450 k-points, 225-point k-mesh for the optics, 124 bands, k·p interpolation between the k-points): 2.1 min on 4 vCPUs (AMD EPYC)."]}}